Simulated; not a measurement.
{"formula": "Sr", "space_group": "Fm-3m", "property": "relaxed structure and ground state", "method": {"name": "vdW-DF-cx", "program": "VASP 6.6.1", "in_general": "The crystal is relaxed with density functional theory in VASP, a plane-wave PAW code, using vdW-DF-cx, a nonlocal van der Waals functional, with spin. DFT starts from a learned potential's guess (PET-MAD or PET-OMat) where that lies near the starting structure, and from the starting structure too where the guess goes far. A few collinear magnetic orders are tried wherever a moment survives, and the relaxation keeps the starting symmetry unless such an order lowers it. All this is at 0 K, for perfectly ordered crystals, without zero-point energy, spin–orbit coupling or a Hubbard U. VASP gives the energies, forces and stresses, and our own optimiser moves the atoms and the cell, with the stress corrected for the finite cutoff."}, "values": {"volume_Å3_per_atom": 52.16, "density_g_per_cm3": 2.79, "formation_energy_eV_per_atom": 0.0, "band_gap_eV": 0.0, "magnetic_order": "none"}, "structure": {"cell": {"a": 5.931}, "sites": [["Sr", "4a", 0, 0, 0]], "relaxed_in": "vdW-DF-cx", "starting_structure": "a measured one from the Crystallography Open Database", "before_relaxation": {"space_group": "Fm-3m", "cell": {"a": 6.085}, "sites": [["Sr", "4a", 0, 0, 0]]}}, "measured": ["Measured at an unlisted temperature: a = 6.085 Å (Wyckoff, Crystal Structures, volume 1, 1963; COD 9008484). The relaxed volume is 7.4% smaller."], "notes_on_the_results": {"notes": ["Relaxed Sr: space group Fm-3m, 1 atom in the primitive cell, 52.16 Å³ per atom, 2.79 g/cm³", "Neighbours: Sr has 12 Sr at 4.19 Å [cuboctahedron].", "Formation energy: 0.000 eV per atom, from fcc Sr (space group Fm-3m).", "Magnetism: no moments survive from a start with parallel spins.", "Band gap (vdW-DF-cx): none, or under 0.05 eV, as the valence and conduction bands touch or nearly do. They are at most 0.02 eV apart, and the search goes no further. The density of states at the Fermi level, averaged over about 0.1 eV, is 0.87 per eV per atom."]}, "run_times": {"this_calculation": ["VASP, vdW-DF-cx single point (1 atom, 5×5×5 k-mesh, spin-polarised, light settings): 10 s on 16 vCPUs (AMD EPYC).", "The learned potential PET-OMat, finite-difference Hessian to precondition DFT's relaxation, 3 runs (1 atom): 8 to 9 s each on 4 vCPUs (Intel Xeon), summing to 25 s.", "VASP, vdW-DF-cx relaxation, 3 runs (1 atom): from 38 s (1,024 k-points, 3 steps) to 69 s (6×6×6 k-mesh, 4 steps) on 16 vCPUs, summing to 2.5 min.", "VASP, vdW-DF-cx single point with band energies (1 atom, 1,024 k-points, bands at 85 k-points): 16 s on 16 vCPUs (Intel Xeon).", "Together these used 49 vCPU-minutes."]}}